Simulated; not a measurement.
{"title": "On fluorinated wurtzite ZnO(10-10), with 11.9 F per nm², one Zn atom takes 2 CH₃CN", "sort": "ligand addition", "process": "A model of a step in thermal atomic layer etching. Materials and reagents are varied systematically, so this pair needn't be a known or workable etch.", "surface": "fluorinated wurtzite ZnO(10-10), with 11.9 F per nm². The reacting atom is one of the top Zn atoms, chosen for its bonds to F. It starts with 4 F and 1 O as neighbours, of which no F is terminal.", "notation": "Each energy is that of its equation's right side less the left, so it's negative where energy is released. What isn't in square brackets is a gas.", "series": [{"series": "On fluorides and fluorinated surfaces, a metal atom takes 2 CH₃CN", "what_changes": "the surface", "here": "fluorinated wurtzite ZnO(10-10), with 11.9 F per nm²"}, {"series": "On fluorinated wurtzite ZnO(10-10), with 11.9 F per nm², one Zn atom takes 2 of a neutral base", "what_changes": "the ligand", "here": "CH₃CN"}, {"series": "On fluorinated wurtzite ZnO(10-10), with 11.9 F per nm², one Zn atom takes one CH₃CN after another", "what_changes": "their number", "here": 2}], "method": {"slab": "The slab was cut from the bulk crystal, with 4 bilayers, of which the lowest 2 are held. Some of the top layer's O were each exchanged for two F, at places that were sought with the learned potential PET-MAD and ranked in r²SCAN+rVV10. That layer is an oxyfluoride, with about a quarter of the F below the surface. Its back has the same ending, which is held too. For this record DFT relaxed all but the 72 held atoms of the slab's 144 (Zn₆₄O₄₈F₃₂), in a periodic cell of 12.23 by 12.23 Å at 116° (1.34 nm²) that is 32.5 Å high.", "dft": "Plane-wave PAW DFT in our DFT code, with a cutoff of 570 eV (around which the plane waves fade out), the Γ point alone, Gaussian smearing of 0.02 eV and a dipole correction. Each gas is one molecule in a box, at the same cutoff. Structures were converged on r²SCAN+rVV10's own forces, to 0.03 eV/Å unless a doubt says otherwise, by our optimiser, in which a learned potential only chooses the next point. Each energy is then a single point with a search for lower electronic states, magnetic ones included. The values in HSE06-D3(BJ), rev-vdW-DF2, RPBE and ωB97M-V are such single points on r²SCAN+rVV10's structures, and not those methods' own minima or saddles. RPBE has no dispersion term, so can put a state that dispersion binds, as it does a large adsorbed molecule, far too high.", "search": "Each changed surface was searched with the potential PET-MAD-S 1.6, learned from r²SCAN without spin, with D3(BJ) added, in 144 to 624 relaxations from random starts, short hot dynamics, ligands placed anew and hops of anions. Only forms in which every ligand is whole and bonded to the reacting atom, and no other metal atom has moved by over 1.6 Å, were counted. Those counts include a deeper search, from new starts and with more moves of anions, for the surface with 2 CH₃CN on its Zn atom and the surface without its Zn atom and 2 F. The vacancy was also searched without the limit on moves, which gained 0.1 eV at most. More starts were then made from these states' forms and their relatives' (with other ligands, or more or fewer, on this slab or a like one), and most were first relaxed and ranked with a second learned potential. Such a start led DFT to the given form of [the surface with 1 CH₃CN on its Zn atom] and [the surface with 2 CH₃CN on its Zn atom]. This record's counts and times leave out that ranking, and the starts that weren't kept. Molecules' shapes and spins were searched with the learned potential OrbMol-v2. DFT relaxed the lowest one or few of each, and its own lowest is given. A lower form may exist."}, "known_errors": ["This sort of step hasn't been checked against measurements on surfaces.", "A search with twice the effort and another seed led DFT to a form of one of the changed surfaces over 0.1 eV lower in 11 of 46 repeated cases (by up to 1.33 eV). Those repeats were made without any deeper search. On halides, slabs with 1.5 to 2.1 times the atoms changed 12 cases' energies by 0.076 eV on average (2.1% of their mean size), and by at most 0.22. VASP, on the same structures and where it found the same total moments, changed 26 cases' energies by 0.035 eV on average (1.3% of their mean size), and by at most 0.18. A finer k-mesh changed 24 cases' energies by 0.007 eV on average (0.2% of their mean size), and by at most 0.08.", "With two or more ligands on the atom, one search alone can miss a far lower form. ", "Molecules and crystals passed our check of the changes between like cases, against measured or tabulated enthalpies, which include the vibrations that these energies lack. r²SCAN+rVV10's mean errors, with their shares of the enthalpies' mean size, were 0.17 eV (5%) for 19 sublimations of halides, 0.10 eV (9%) for 13 gaseous dimers and adducts, 0.31 eV (33%) for 9 gas reactions that each exchange two to four F for Cl (half of it from InF₃ alone) and 0.33 eV (35%) for 4 reactions that form gaseous acetylacetonates. In the first two groups its values mostly lie above the enthalpies. On r²SCAN+rVV10's structures the four shares were 4, 8, 50 and 52% in HSE06-D3(BJ); 11, 10, 39 and 46% in rev-vdW-DF2; 43, 42, 41 and 53% in RPBE; 4, 5, 35 and 24% in ωB97M-V.", "Energies are electronic ones, extrapolated to no smearing, with no zero-point, thermal or entropy terms and no spin–orbit coupling. They hold for this slab and coverage, and the slab's size wasn't varied for this case.", "These are differences between minima. No barrier was calculated, nor any decomposition of the ligands, and each gas is the one written molecule, though some would condense or form larger ones."], "values": [{"quantity": "energy to take up the last ligand", "definition": "[the surface with 1 CH₃CN on its Zn atom] + CH₃CN → [the surface with 2 CH₃CN on its Zn atom]", "eV": {"r²SCAN+rVV10": -1.23, "HSE06-D3(BJ)": -0.87, "rev-vdW-DF2": -0.71, "RPBE": 0.64, "ωB97M-V": -1.03}, "agreement": "The 4 methods with dispersion agree on the sign, and span 0.52 eV, or 42% of r²SCAN+rVV10's value. RPBE, without dispersion, has the opposite sign to r²SCAN+rVV10."}, {"quantity": "energy for the atom to leave with its ligands", "definition": "[the surface with 2 CH₃CN on its Zn atom] → [the surface without its Zn atom and 2 F] + ZnF₂(CH₃CN)₂", "eV": {"r²SCAN+rVV10": 4.09, "HSE06-D3(BJ)": 3.73, "rev-vdW-DF2": 3.27, "RPBE": 1.27, "ωB97M-V": 3.99}, "agreement": "The 4 methods with dispersion agree on the sign, and span 0.82 eV, or 20% of r²SCAN+rVV10's value. RPBE, without dispersion, has the same sign as r²SCAN+rVV10."}, {"quantity": "energy for the atom to leave as its plain halide", "definition": "[the starting surface] → [the surface without its Zn atom and 2 F] + ZnF₂", "eV": {"r²SCAN+rVV10": 2.76, "HSE06-D3(BJ)": 2.6, "rev-vdW-DF2": 2.21, "RPBE": 1.41, "ωB97M-V": 2.68}, "agreement": "The 4 methods with dispersion agree on the sign, and span 0.55 eV, or 20% of r²SCAN+rVV10's value. RPBE, without dispersion, has the same sign as r²SCAN+rVV10."}, {"quantity": "energy of the whole removal from this site", "definition": "[the starting surface] + 2 CH₃CN → [the surface without its Zn atom and 2 F] + ZnF₂(CH₃CN)₂", "eV": {"r²SCAN+rVV10": 1.49, "HSE06-D3(BJ)": 1.51, "rev-vdW-DF2": 1.27, "RPBE": 0.91, "ωB97M-V": 1.56}, "agreement": "The 4 methods with dispersion agree on the sign, and span 0.29 eV, or 19% of r²SCAN+rVV10's value. RPBE, without dispersion, has the same sign as r²SCAN+rVV10."}], "notes": ["With 1 CH₃CN, 1 of the surface's own O has changed site. That state's energy includes this, on which the methods can differ much.", "With 2 CH₃CN, 1 of the surface's own O has changed site. That state's energy includes this, on which the methods can differ much.", "With 2 CH₃CN, the Zn atom has moved 4.1 Å from its site, and is already partly removed.", "Around the vacancy, 1 of the surface's own O has changed site. That state's energy includes this, on which the methods can differ much."], "states": {"about": "All of these are r²SCAN+rVV10's, unless a key names another method. An atom's number is its place in the cell, and a bonded neighbour is any atom within about 1.3 times the sum of the covalent radii. A slab's gap and edges are those of the whole thin slab at its k-points, surface states and underside included, so they aren't the material's own. Where a molecule has no bound empty level, its LUMO is a state of its box. The dipole is the whole cell's, and is positive where its positive end is on top. Numbers differ from state to state. Positions are those of the reacting atom, its ligands and their bonded neighbours, or of the atoms around a vacancy, with the vacuum along +z.", "each": [{"state": "the starting surface", "formula": "Zn₆₄O₄₈F₃₂", "bonded_neighbours_Å": {"Zn131": "F139 1.92, F144 1.94, F122 2.08, F107 2.23, O117 2.01"}, "bonds_that_tie_it_to_the_surface_Å": {"Zn131": [1.92, 1.94, 2.01, 2.08, 2.23]}, "bader_charges_e": {"Zn131": 1.46}, "gap_eV": {"r²SCAN+rVV10": 1.79, "HSE06-D3(BJ)": 3.08}, "band_edges_from_the_vacuum_eV": {"r²SCAN+rVV10": {"highest_filled": -7.93, "lowest_empty": -6.14}, "HSE06-D3(BJ)": {"highest_filled": -8.88, "lowest_empty": -5.8}}, "dipole_e_Å": -0.04, "positions_Å": "F107 -1.09 4.79 15.83; O117 0.61 7.13 16.27; F122 1.87 4.48 16.88; Zn131 0.19 5.58 17.47; F139 -0.90 4.21 18.26; F144 0.99 6.71 18.82"}, {"state": "the surface with 1 CH₃CN on its Zn atom", "formula": "Zn₆₄C₂H₃NO₄₈F₃₂", "other_starts_relaxed_by_dft_lie_higher_by_eV": [0.36, 0.36, 0.52, 0.53], "bonded_neighbours_Å": {"Zn131": "F139 1.91, F144 1.95, O117 1.97, N145 1.98"}, "bonds_that_tie_it_to_the_surface_Å": {"Zn131": [1.91, 1.95, 1.97]}, "ligands'_bonds_to_metal_atoms_Å": ["CH₃CN: N145–Zn131 1.98"], "rise_from_its_starting_place_Å": 1.07, "bader_charges_e": {"Zn131": 1.44, "N145": -1.39, "sum over the ligands": 0.11}, "gap_eV": {"r²SCAN+rVV10": 1.73, "HSE06-D3(BJ)": 3.0}, "dipole_e_Å": 1.02}, {"state": "the surface with 2 CH₃CN on its Zn atom", "formula": "Zn₆₄C₄H₆N₂O₄₈F₃₂", "other_starts_relaxed_by_dft_lie_higher_by_eV": [0.55, 0.56, 0.65, 0.72, 0.72, 0.79, 0.85], "bonded_neighbours_Å": {"Zn131": "F144 1.97, F143 2.09, N151 1.98, N145 2.03, O126 2.05"}, "bonds_that_tie_it_to_the_surface_Å": {"Zn131": [1.97, 2.05, 2.09]}, "ligands'_bonds_to_metal_atoms_Å": ["CH₃CN: N145–Zn131 2.03", "CH₃CN: N151–Zn131 1.98"], "rise_from_its_starting_place_Å": 1.53, "bader_charges_e": {"Zn131": 1.44, "N145": -1.36, "N151": -1.39, "sum over the ligands": 0.18}, "gap_eV": {"r²SCAN+rVV10": 1.84, "HSE06-D3(BJ)": 3.14}, "band_edges_from_the_vacuum_eV": {"r²SCAN+rVV10": {"highest_filled": -6.16, "lowest_empty": -4.32}, "HSE06-D3(BJ)": {"highest_filled": -7.07, "lowest_empty": -3.93}}, "dipole_e_Å": 1.3, "positions_Å": "O126 -0.81 9.99 17.12; Zn131 -0.95 9.18 19.00; F143 -2.97 9.66 18.76; F144 0.64 8.06 18.65; N145 -1.71 7.60 20.03; C146 -2.28 6.59 20.04; C147 -2.98 5.34 20.06; H148 -2.37 4.58 20.55; H149 -3.20 5.02 19.03; H150 -3.92 5.46 20.59; N151 -0.12 10.65 20.03; C152 0.58 11.55 20.19; C153 1.44 12.68 20.40; H154 2.43 12.47 19.99; H155 1.52 12.88 21.47; H156 1.02 13.55 19.89"}, {"state": "CH₃CN", "formula": "C₂H₃N", "bader_charges_e": {"N1": -1.26}}, {"state": "the surface without its Zn atom and 2 F", "formula": "Zn₆₃O₄₈F₃₀", "other_starts_relaxed_by_dft_lie_higher_by_eV": [0.12, 0.54, 0.57], "bonded_neighbours_Å": {"F141": "Zn113 2.04, Zn101 2.05, Zn132 2.16", "F122": "Zn110 1.92, Zn115 1.98", "Zn113": "O126 1.84, O97 1.94, F124 1.99, F141 2.04", "Zn112": "O127 1.84, O95 1.94, F124 1.99, F106 2.04", "Zn101": "O99 1.93, O79 1.94, O76 1.96, F141 2.05", "Zn135": "O128 1.86, O120 1.96, F139 1.93, F106 2.23", "Zn91": "O78 1.94, O96 1.94, O76 1.95, F106 2.04", "O117": "Zn90 1.93, Zn109 1.94, Zn132 1.97, Zn130 2.05"}, "gap_eV": {"r²SCAN+rVV10": 1.8, "HSE06-D3(BJ)": 3.09}, "dipole_e_Å": 0.03, "positions_Å": "Zn91 -0.54 4.08 14.19; Zn101 1.22 6.85 14.25; Zn112 -2.98 5.39 16.13; Zn113 -1.09 8.41 16.19; O117 2.30 10.07 16.04; F122 2.46 4.15 17.10; Zn135 -1.55 2.36 17.23; F141 0.70 7.43 16.14"}, {"state": "ZnF₂(CH₃CN)₂", "formula": "ZnC₄H₆N₂F₂", "bonded_neighbours_Å": {"Zn1": "F3 1.80, F2 1.80, N4 2.18, N10 2.18"}, "bader_charges_e": {"Zn1": 1.4, "F2": -0.76, "F3": -0.76, "N4": -1.34, "N10": -1.34}, "homo_lumo_gap_eV": {"r²SCAN+rVV10": 5.44, "HSE06-D3(BJ)": 6.95}, "positions_Å": "Zn1 10.97 10.21 8.52; F2 9.46 11.14 8.84; F3 12.72 10.11 8.90; N4 10.62 8.09 8.85; C5 11.60 7.54 9.12; C6 12.86 6.94 9.45; H7 13.60 7.75 9.44; H8 12.83 6.48 10.44; H9 13.13 6.19 8.72; N10 10.67 10.18 6.36; C11 9.68 10.70 6.07; C12 8.42 11.35 5.80; H13 8.02 11.65 6.77; H14 8.58 12.24 5.18; H15 7.73 10.67 5.30"}, {"state": "ZnF₂", "formula": "ZnF₂", "bonded_neighbours_Å": {"Zn1": "F3 1.71, F2 1.71"}, "bader_charges_e": {"Zn1": 1.36, "F3": -0.68}}]}, "run_times": ["r²SCAN+rVV10 relaxation in our DFT code, with the learned potential PET-MAD choosing the steps, 21 runs (141 to 156 atoms): 41 to 176 s each on 16 vCPUs (AMD EPYC, AMD EPYC 9755, Intel Xeon, Intel Xeon 6975P-C).", "r²SCAN+rVV10 single point in our DFT code, with a search for lower electronic states, 21 runs (141 to 156 atoms): 67 to 242 s each on 16 vCPUs (AMD EPYC, AMD EPYC 9755, Intel Xeon, Intel Xeon 6975P-C).", "search for low forms with the learned potential PET-MAD and D3(BJ), 8 runs (141 to 156 atoms): 1,352 to 4,819 s each on 16 vCPUs (AMD EPYC, Intel Xeon).", "search for low forms with the learned potential PET-MAD and D3(BJ) (144 atoms): 1,918 s on 32 vCPUs (AMD EPYC).", "rev-vdW-DF2 single point in our DFT code, with a search for lower electronic states, 5 runs (141 to 156 atoms): 48 to 199 s each on 16 vCPUs (AMD EPYC, AMD EPYC 9755, Intel Xeon 6975P-C).", "RPBE single point in our DFT code, with a search for lower electronic states, 5 runs (141 to 156 atoms): 33 to 130 s each on 16 vCPUs (AMD EPYC, AMD EPYC 9755, AMD EPYC 9R45).", "HSE06-D3(BJ) single point in our DFT code, with a search for lower electronic states (144 atoms): 15 s on one H200.", "ωB97M-V single point in our DFT code, with a search for lower electronic states (144 atoms): 29 s on one H200.", "HSE06-D3(BJ) single point in our DFT code, with a search for lower electronic states, 2 runs (150 to 156 atoms): 20 to 21 s each on one H100.", "ωB97M-V single point in our DFT code, with a search for lower electronic states, 2 runs (150 to 156 atoms): 39 s each on one H100.", "search for a molecule's low forms with the learned potential OrbMol-v2, 3 runs (3 to 15 atoms): 10 to 49 s each on 8 vCPUs (AMD EPYC).", "r²SCAN+rVV10 relaxation of a molecule in our DFT code, with the learned potential OrbMol-v2 choosing the steps, 3 runs (3 to 15 atoms): 16 to 89 s each on 16 vCPUs (AMD EPYC).", "r²SCAN+rVV10 single point of a molecule in our DFT code, with a search for lower electronic states, 2 runs (3 to 6 atoms): 30 to 62 s each on 8 vCPUs (AMD EPYC, Intel Xeon).", "rev-vdW-DF2 single point of a molecule in our DFT code, with a search for lower electronic states, 2 runs (3 to 6 atoms): 16 to 24 s each on 8 vCPUs (AMD EPYC).", "RPBE single point of a molecule in our DFT code, with a search for lower electronic states, 2 runs (3 to 6 atoms): 10 to 12 s each on 8 vCPUs (AMD EPYC).", "HSE06-D3(BJ) single point of a molecule in our DFT code, with a search for lower electronic states, 2 runs (3 to 6 atoms): 22 to 26 s each on 8 vCPUs (AMD EPYC).", "a run of our DFT code that needed more memory (6 atoms): 226 s on 8 vCPUs (Intel Xeon).", "ωB97M-V single point of a molecule in our DFT code, with a search for lower electronic states, 2 runs (6 to 15 atoms): 77 to 218 s each on 16 vCPUs (AMD EPYC).", "HSE06-D3(BJ) single point in our DFT code, with a search for lower electronic states, 2 runs (141 atoms): 345 to 509 s each on 16 vCPUs (AMD EPYC, Intel Xeon).", "ωB97M-V single point in our DFT code, with a search for lower electronic states, 2 runs (141 atoms): 937 to 1,202 s each on 16 vCPUs (AMD EPYC).", "r²SCAN+rVV10 single point of a molecule in our DFT code, with a search for lower electronic states (15 atoms): 122 s on 16 vCPUs (Intel Xeon).", "rev-vdW-DF2 single point of a molecule in our DFT code, with a search for lower electronic states (15 atoms): 33 s on 16 vCPUs (AMD EPYC).", "RPBE single point of a molecule in our DFT code, with a search for lower electronic states (15 atoms): 35 s on 16 vCPUs (Intel Xeon).", "HSE06-D3(BJ) single point of a molecule in our DFT code, with a search for lower electronic states (15 atoms): 71 s on 16 vCPUs (Intel Xeon).", "ωB97M-V single point of a molecule in our DFT code, with a search for lower electronic states (3 atoms): 60 s on 8 vCPUs (AMD EPYC)."]}